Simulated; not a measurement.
{"formula": "AgMnO4", "space_group": "P2_1/c", "property": "point defect", "of": {"defect": "F on O's site", "site": ["O", "4e", 0.23, 0.5612, 0.4826]}, "method": {"name": "HSE06 supercell at one k-point, with the atoms held where r²SCAN left them after a search in PBEsol, and corrected for its size", "program": "VASP 6.6.1, with our DFT code for the band gap and the permittivities, and pydefect 0.10.1 for the correction", "known_error": "Twenty donors' levels were 0.13 eV from measured ones on average, but the eight deeper than 0.1 eV were 0.3 off and the worst 1.2."}, "notes": ["The remaining notes are on the crystal's structure and ground state.", "r²SCAN puts Cu's and Ag's filled d levels too high, so such a compound's gap is typically 0.8 to 1.5 eV too narrow, and can close."], "caution": "Some of these results are doubtful; see the notes after them.", "structure": {"cell": {"a": 5.568, "b": 8.269, "c": 8.687, "beta": 126.11}, "sites": [["Ag", "4e", 0.0986, 0.0395, 0.343], ["Mn", "4e", 0.3915, 0.6884, 0.6532], ["O", "4e", 0.1973, 0.646, 0.0892], ["O", "4e", 0.23, 0.5612, 0.4826], ["O", "4e", 0.2818, 0.2264, 0.788], ["O", "4e", 0.4212, 0.6152, 0.8369]], "relaxed_in": "r²SCAN", "starting_structure": "a measured one from the Crystallography Open Database"}, "values": {"stable_charges": null, "transition_levels": null}, "ground_state": {"method": "r²SCAN", "program": "our DFT code", "energy_above_hull_meV_per_atom": 75, "magnetic_order": "none"}, "notes_on_the_results": {"notes": ["Charges from +1 to −1 were calculated, in a supercell of 96 atoms whose images lie 11.1 Å apart. There, at one mean-value k-point, away from Γ, VASP relaxed twelve defect structures with PBEsol, and then, with r²SCAN, the best at each charge that the defect held. A relaxation stops, often at its first step in the second functional, once it is predicted to gain under 4 meV more in the first or 8 meV in the second, and that gain is counted. One that runs out of steps may have up to 50 meV left. The size correction (after Kumagai and Oba) uses a static permittivity of 9.5 to 12.7 by axis. Of three sites it is on the one that is lowest at a charge of +1, by 0.04 and 0.21 eV in PBEsol. Its other charges were started only there, and on another site its levels may differ. Of the four sites that O has, only three were calculated.", "VASP then ran HSE06 on three of the defect's structures and on the perfect cell, with the atoms held. Those are the states that were stable in r²SCAN or might become so, and the hybrid hasn't tested any other charge. The valence-band top is the perfect cell's highest level, moved by r²SCAN's step from its k-point to the true top, and the gap of 1.4 eV is HSE06's by our DFT code.", "Its levels in HSE06 aren't settled, since not every run finished soundly.", "Counting from the valence-band top, the study from r²SCAN's energies, in the same gap, has (+1/0) at 0.54 eV; (0/−1) at 1.12 eV.", "These further numbers aren't settled. By HSE06's own states, at +1 and −1, (+1/−1) lies 0.38 eV above the valence-band top.", "Another form of this crystal is 5 meV per atom lower, so this one may be unstable to a distortion that this supercell can't hold."]}, "run_times": {"this_property": ["Our DFT code, r²SCAN single point (24 atoms, 36 k-points): 14 s on 4 vCPUs (Intel Xeon 6975P-C).", "Our DFT code, HSE06 single point with band energies (24 atoms, 54 k-points, bands at 2 k-points): 3.3 min on 16 vCPUs (AMD EPYC).", "Our DFT code, r²SCAN single point with band energies (24 atoms, 60 k-points, bands at 4 k-points): 20 s on 16 vCPUs (Intel Xeon).", "Our DFT code, r²SCAN DFPT Γ-point phonons, permittivity and Born charges with their ground state (24 atoms, 120 k-points, further k-points of its own for the field's response): 10 min on 16 vCPUs (Intel Xeon).", "pydefect, finite-size charge corrections, 14 runs: 1 to 4 s each on 4 vCPUs (AMD EPYC), summing to 32 s.", "Its runs, timed or not, include those on the perfect crystal, and the semilocal search for the defect's structures."]}}